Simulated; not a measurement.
{"step": "MoOBr3* → MoOBr2* + Br*", "face": "tetragonal MoSi₂(112)", "about": "Part of a network of reactions for the thermal atomic layer deposition of MoSi2 on itself. The slab was cut from the crystal at rev-vdW-DF2's lattice (a = 3.215, c = 7.867 Å), and is 8.3 Å thick, with its lowest 57% of atoms held and Si outermost. In rev-vdW-DF2 it had the lowest surface energy of 19 endings of 9 low-index faces that aren't polar, each in its smallest cell, at chemical potentials midway between those of the film's equilibria with its two neighbouring solids. In rev-vdW-DF2's tests of this slab with Cl, CO and an adatom, a finer k-mesh than the energies' moved an energy of adsorption by up to 0.02 eV (1.8%), a wider cell (where the site was the same) by 0.03 eV (2.3%), and more held layers by 0.09 eV (7.4%), where the percentages are of those energies' mean size. Its outer atoms shift off their symmetric places, in patterns that lie within 0.02 eV a cell of one another. The film is taken to be this form of the crystal, though it may grow in another, or be amorphous.", "method": "Plane-wave PAW DFT in our DFT code. rev-vdW-DF2 made the structures and vibrations, from starts that learned potentials proposed, and r²SCAN+rVV10, optB88-vdW and RPBE are single points on those structures. optB88-vdW is close kin to rev-vdW-DF2, so their agreement shows little, and RPBE has no dispersion, so it binds large fragments too weakly. A star marks what is adsorbed. Each fragment is alone in its cell on a clean face, where a film that grows is crowded and rough. Energies are electronic, with no zero-point energy unless they say so. The slab is Mo24Si60, with its lowest 48 atoms held, in a cell of 1.24 nm² by 25 Å, with a dipole correction. Its k-mesh is 2×2 shifted for structures and 3×3 for energies, which are extrapolated from a Gaussian smearing of 0.2 eV. Each energy had a search for lower electronic states. rev-vdW-DF2's also tested for a magnet, and the other methods have spin only where it found one. Wavenumbers are with the slab held still, so by the reduced mass the stretch of a bond to one of its atoms is too low, by up to about half where that atom is much the lighter. Reactants and products are each at their lowest found, and apart, from runs that aren't among those timed here. Atoms count as bonded within 1.22 times the sum of their covalent radii plus 0.1 Å, and hollows of different stacking aren't told apart.", "search": "The learned potential PET-MAD began 18 scans and 40 guesses with the bonds half made, and refined the lowest, which it also tried at 24 other places. Another learned potential climbed from 32 copies of the lowest tops. DFT tried 3 of the lowest paths, and a lower one may exist. Moves between sites and conformers are taken to be faster than the step. One calculator jumped between all these structures, which is the likely cause of any warning on its trajectory's energy.", "known_errors": ["Against 15 barriers of small molecules on Ru, Rh, Ir and NiAl, derived from measurements (three are those of functionals that match molecular beams, one of them RPBE), the mean absolute error was 0.41 eV (46% of the mean size) in rev-vdW-DF2, 0.50 (55%) in r²SCAN+rVV10, 0.35 (39%) in optB88-vdW and 0.16 (18%) in RPBE. On average rev-vdW-DF2 put the 7 from the gas 0.56 eV (77%) too low, the 5 splittings on the surface 0.29 eV (31%) too low and the 3 recombinations 0.28 eV (22%) too high. In rev-vdW-DF2, 29 differences between them of over 0.2 eV (0.87 on average) were 58% off, and 86% had the right sign. So rev-vdW-DF2 missed our pass mark (0.2 eV and 25%, with differences under 50% off and 85% right in sign). RPBE met it. Trends between faces are barely tested. No measured case had a halogen, a precursor or a large ligand, or was on Mo or a silicide.", "In all 26 whole reactions that were checked against tabulated enthalpies (of metal halides, carbonyls and RuO₄), all four methods put the way from the gaseous precursor to the film too far uphill, by a mean 1.6 to 1.9 eV a molecule (47% to 57% of the mean size). Their spread doesn't show this error, and how it's shared among the steps is unknown.", "A random 162 steps were searched again on PET-MAD alone, about three times as hard and from another seed. In rev-vdW-DF2 its top was over 0.1 eV lower (about 14% of a typical barrier) in 24, and that much higher in 11. Only 10 of the lower ones were converged saddles that lead to the products, and those were at most 0.5 eV lower.", "As a test of the program alone, VASP made r²SCAN+rVV10 single points on the same structures for 1099 steps of smaller fragments without spin. Its barriers differed from our DFT code's by a mean 0.004 eV (0.6% of their mean size), and by at most 0.03."], "outcome": "The top is a saddle that was converged on DFT's forces, with a negative curvature along its mode. DFT relaxations from its two sides gave the structures before and after it. Those could stop at 0.05 eV/Å, so either may be a shelf and no true minimum.", "top_above_the_reactants_eV": {"rev-vdW-DF2": 0.26, "r²SCAN+rVV10": 0.34, "optB88-vdW": 0.27, "RPBE": 0.32, "range": "0.08 eV, 27% of their mean size (0.08 eV without RPBE)"}, "reaction_energy_eV": {"rev-vdW-DF2": -0.54, "r²SCAN+rVV10": -0.62, "optB88-vdW": -0.53, "RPBE": -0.74, "range": "0.21 eV, 35% of their mean size (0.09 eV without RPBE)", "signs": "agree"}, "rates": {"about": "By transition-state theory, at kT/h over the highest in free energy of the top and the two sides, with no tunnelling, diffusion or count of equivalent paths. Where two fragments meet, a constant is per site, and is to be multiplied by both coverages. The adsorbate's atoms vibrate harmonically on a rigid slab, with imaginary modes and those under 50 cm⁻¹ raised to that, which understates the entropy of what is loosely bound.", "°C": [200, 300, 400], "forward": {"rev-vdW-DF2_zero_point_change_to_the_top_eV": 0.01, "rev-vdW-DF2_prefactor_over_the_top_at_300_°C_per_s": "1.9e+12", "log10_rate_constant_per_s": {"rev-vdW-DF2": [9.5, 10.0, 10.3], "r²SCAN+rVV10": [8.6, 9.3, 9.7], "optB88-vdW": [9.3, 9.9, 10.2], "RPBE": [8.8, 9.4, 9.8], "range": [0.9, 0.7, 0.6], "range_without_RPBE": [0.9, 0.7, 0.6]}}, "backward": {"rev-vdW-DF2_zero_point_change_to_the_top_eV": 0.0, "rev-vdW-DF2_prefactor_over_the_top_at_300_°C_per_s": "1.0e+12", "log10_rate_constant_per_s": {"rev-vdW-DF2": [3.5, 5.0, 6.1], "r²SCAN+rVV10": [1.8, 3.6, 4.9], "optB88-vdW": [3.5, 5.0, 6.0], "RPBE": [0.8, 2.7, 4.1], "range": [2.7, 2.3, 2.0], "range_without_RPBE": [1.7, 1.4, 1.2]}}}, "in_rev-vdW-DF2": {"apart": {"MoOBr3*": "Mo to 2 Mo and 5 Si; Br to 1 Si (×3); O to 1 Mo and 2 Si", "MoOBr2*": "Mo to 2 Mo and 4 Si; Br to 1 Si; O to 1 Mo and 1 Si", "Br*": "Br to 1 Si"}, "along_the_path": {"before": {"eV_against_the_top_on_the_structures_mesh": -0.03, "parting_Mo1–Br4_Å": 2.67, "bonded": "Mo to 2 Mo and 5 Si; Br to 1 Si (×3); O to 1 Mo and 1 Si"}, "top": {"eV_against_the_top_on_the_structures_mesh": 0.0, "parting_Mo1–Br4_Å": 2.89, "bonded": "Mo to 2 Mo and 5 Si; Br to 1 Si (×3); O to 1 Mo and 1 Si"}, "after": {"eV_against_the_top_on_the_structures_mesh": -0.33, "parting_Mo1–Br4_Å": 4.48, "bonded": "Mo to 2 Mo and 5 Si; Br to 1 Si (×3); O to 1 Mo and 1 Si"}}, "at_the_top": {"bonds_to_the_slab_Å": {"Mo1–Si(s)": [2.5, 2.51, 2.55, 2.59, 3.14], "Mo1–Mo(s)": [3.08, 3.18], "Br2–Si(s)": [2.44], "Br3–Si(s)": [2.6], "Br4–Si(s)": [2.74], "O5–Si(s)": [1.65], "O5–Mo(s)": [2.22]}, "own_bonds_Å": {"Mo1–Br2": 2.75, "Mo1–Br3": 2.77, "Mo1–Br4": 2.89, "Mo1–O5": 2.08}, "bader_charge_e": -2.04, "bader_charges_e": {"Mo1": 0.76, "Br2": -0.49, "Br3": -0.5, "Br4": -0.46, "O5": -1.35}, "work_function_eV": {"clean": 4.58, "with_it": 5.19}, "d_band_centre_of_the_bonded_atoms_when_clean_eV": -0.28, "largest_move_of_a_slab_atom_Å": 0.71, "wavenumbers_cm-1": "32i 44 47 61 67 102 126 128 134 193 199 237 354 419 674", "structure_Å": "Mo1 0.00 0.00 0.75; Br2 1.58 -1.70 2.24; Br3 -1.86 -1.32 2.32; Br4 0.99 2.20 2.36; O5 -1.51 1.42 0.79; Si(s) -0.08 -0.11 -1.75; Mo(s) -0.79 2.33 -1.10; Mo(s) 2.38 -0.84 -1.18; Si(s) -1.73 -1.65 -0.25; Si(s) 1.65 1.48 -0.43; Si(s) -2.84 1.02 -0.10; Si(s) 0.71 -2.35 0.05; Si(s) 1.03 3.78 0.12"}}, "run_times": ["a search for a fragment's poses with the learned potential PET-MAD (89 atoms): 894 s on 16 vCPUs (AMD EPYC).", "a search for a step's saddles with the learned potential PET-MAD (89 atoms): 541 s on 16 vCPUs (AMD EPYC).", "rev-vdW-DF2 search for a saddle and its ends in our DFT code, with the learned potential PET-MAD choosing the steps (89 atoms): 700 s on 16 vCPUs (AMD EPYC).", "rev-vdW-DF2 relaxation of a slab in our DFT code (84 atoms): 23 s on 16 vCPUs (AMD EPYC).", "rev-vdW-DF2 single point on a slab in our DFT code, with a search for lower electronic states, 3 runs (84 to 89 atoms): 16 to 235 s each on 16 vCPUs (AMD EPYC).", "r²SCAN+rVV10 single point on a slab in our DFT code, with a search for lower electronic states, 2 runs (84 to 89 atoms): 92 to 144 s each on 16 vCPUs (AMD EPYC).", "optB88-vdW single point on a slab in our DFT code, with a search for lower electronic states, 2 runs (84 to 89 atoms): 29 to 35 s each on 16 vCPUs (AMD EPYC).", "RPBE single point on a slab in our DFT code, with a search for lower electronic states, 2 runs (84 to 89 atoms): 41 to 53 s each on 16 vCPUs (AMD EPYC).", "searches for saddles and their ends with a learned potential, and not DFT (89 atoms): 16 s on one shared H100.", "rev-vdW-DF2 force constants of an adsorbate by finite differences in our DFT code (89 atoms): 376 s on 16 vCPUs (AMD EPYC)."]}